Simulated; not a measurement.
{"formula": "Nb2Ni2Ru", "space_group": "P4/mbm", "property": "Mössbauer parameters", "of": {"nucleus": "99Ru"}, "method": {"name": "r²SCAN", "program": "dft", "known_error": "In our tests its isomer shifts missed 11 measured ones by 0.06 mm/s on average, of a range of 1.9."}, "notes": ["The parameters are for atoms at rest. Velocities are for the γ ray of 89.4 keV. The coupling is eQVzz, for the excited level's tabulated quadrupole moment Q of +231 mb (Stone, IAEA, INDC(NDS)-0833, 2021).", "The isomer shift is against Ru metal, from the density at the nucleus by a straight line that is fitted to the measured shifts of 11 sites. Four of those are complex ions, which we calculated in salts of our own choice. We haven't compared this nucleus's calculated couplings with measured ones."], "values": {"sites": {"Ru": {"isomer_shift_mm_per_s": -0.11, "quadrupole_coupling_mm_per_s": 0.38, "Vzz_1e21_V_per_m2": 4.96, "asymmetry": 0, "Vzz_axis": "along c"}}}, "structure": {"cell": {"a": 6.716, "c": 3.118}, "sites": [["Nb", "4g", 0.1809, 0.6809, 0], ["Ni", "4h", 0.3772, 0.8772, 0.5], ["Ru", "2b", 0, 0, 0.5]], "relaxed_in": "r²SCAN", "starting_structure": "a calculated one from the Alexandria database"}, "ground_state": {"method": "r²SCAN", "program": "dft", "energy_above_hull_meV_per_atom": 72, "magnetic_order": "none"}, "notes_on_the_results": {"notes": ["By Löwdin's projections, Ru's d orbitals hold 7.34 electrons, and dxy + dx²−y² − (dxz + dyz)/2 − dz² is +0.01, with z along the axis of Vzz. These counts move charge from anions to cations, so they compare only between sites with like neighbours, and to about 0.03 electron. A positive imbalance makes Vzz more positive, but uneven p orbitals, which aren't counted, often outweigh it."]}, "run_times": {"this_property": ["r²SCAN single point with electric field gradients (10 atoms, 2,754 k-points): 27 s on 16 vCPUs (Intel Xeon).", "r²SCAN single point with electric field gradients (10 atoms, 1,274 k-points): 66 s on 4 vCPUs (Intel Xeon).", "r²SCAN single point (10 atoms, 648 k-points): 48 s on 4 vCPUs (Intel Xeon).", "Together these used 15 vCPU-minutes."]}}